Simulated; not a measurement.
{"material": "Pmn2₁ WTe₂(001) on P6₄22 TaSi₂(10-10)", "family": "joints between two conductors", "design": {"substrate": "TaSi2", "film": "WTe2", "fit": 1}, "method": "One abrupt interface between two stoichiometric slabs in vacuum, at 0 K, with the film strained to the substrate. Indices are on the axes of each space group's standard setting. Each crystal was relaxed beforehand in r²SCAN+rVV10 in VASP. The learned potential PET-MAD ranked its faces and endings, and with D3 chose the arrangement, and but for magnetic metals and some other magnets set the film's thinning and inner displacements and each slab's far face, which DFT holds as they are. r²SCAN+rVV10 in our DFT code (PAW, 480 eV, dipole correction) relaxed up to 6 Å on each side of the interface, and the same atoms of each slab alone, for up to three pairs of endings. The values are those of the pair with the highest work of separation less the cost of its two cuts, which is the potential's less what the bare slabs gain in DFT.", "check_against_measurements": {"summary": "The works were compared with published values for 30 pairs. The 6 pairs of solid elements, whose values rest on estimated surface energies, were 0.27 J/m² off (root mean square), but the 24 of a metal on a carbide, nitride or boride, mostly measured as liquid drops and then raised by 28% (the median by which the solid metals' calculated surface energies exceed their liquids' measured surface tensions), were 1.3 J/m² too high on average, and their differences hardly beat predicting none (1.15 against 1.26 J/m²). The work functions of 41 faces, nearly all of elements, were 0.31 eV off, and 0.11 eV too low on average. Works between other compounds, and the distance, are unchecked. About a fifth of the library was added after this comparison: most of its magnets, ordered alloys and semimetals, every crystal of over 24 atoms, and those with Pr, Nd or a noble gas.", "properties": {"work of separation": {"bar": "missed, with an error in a change of 1.18 J/m², against a bar of 0.45 and 1.44 for predicting no change", "least_change_taken_as_resolved": "1.45 J/m²"}, "contact potential": {"bar": "missed, with an error in a change of 0.41 eV, against a bar of 0.30 and 0.82 for predicting no change", "least_change_taken_as_resolved": "0.45 eV"}}}, "warnings": ["Nothing tests how far the two crystals would react in time, or whether this interface could be grown. Other faces, endings or oxygen contents can give very different values."], "caution": "Some of these results are doubtful; see the notes after them.", "substrate": {"formula": "TaSi2", "space_group": "P6_422", "lattice_lengths_A": [4.767, 4.767, 6.553], "face": "(10-10)", "cells_in_the_ending": 1, "outer_planes_before_relaxing": "Ta, Si₂ at 0.7 Å, Si at 1.3 Å, Ta₂ at 2.1 Å", "on_the_relaxed_bare_face": "each element's outermost atom lies at a depth of 0.0 Å for Ta and 0.3 Å for Si", "bare_work_function_eV": 3.84}, "film": {"formula": "WTe2", "space_group": "Pmn2_1", "lattice_lengths_A": [3.497, 6.279, 14.387], "face": "(001)", "cells_in_the_ending": 1, "outer_planes_before_relaxing": "Te, Te at 0.6 Å, W₂ at 2.1 Å", "on_the_relaxed_bare_face": "each element's outermost atom lies at a depth of 0.0 Å for Te and 1.9 Å for W", "note": "The lattice lengths are the unstrained crystal's, and the bare levels the strained film's.", "bare_work_function_eV": 4.65}, "fit": "4 cells of WTe₂(001) on 3 of TaSi₂(10-10), with [010] along [0001], in 93.7 Å² and 129 atoms; the film is strained by +4.3% and +2.2% in the plane and −3.3% along its normal", "values": {"work_of_separation_J_per_m2": 1.27, "shortest_distance_across_A": 2.73, "contact_potential_eV": 0.81}, "standard_errors": {}, "definitions": {"work_of_separation_J_per_m2": "The energy to part the interface into two relaxed slabs, with the film still strained.", "shortest_distance_across_A": "The shortest distance between an atom of the substrate and one of the film.", "contact_potential_eV": "The film's work function less the substrate's, on the bare faces that join."}, "search": ["the learned potential PET-MAD, with D3's dispersion, relaxed 32 placings of 2 pairs of endings, and has a work of separation of 1.45 J/m² for this one", "TaSi₂ ends, before relaxing and in one cell of its face, in Ta, Si₂ at 0.7 Å, Si at 1.3 Å, Ta₂ at 2.1 Å", "WTe₂ ends, before relaxing and in one cell of its face, in Te, Te at 0.6 Å, W₂ at 2.1 Å"], "other_endings": ["in the same DFT with TaSi₂ ending in Si₂, Si at 0.7 Å, Ta₂ at 1.4 Å, Si at 2.2 Å, which ranks 0.56 J/m² behind: contact potential +0.17 eV and work of separation 0.72 J/m², with a bare work function of 4.49 eV for TaSi₂ and Te–Si nearest across (its joined cell's furthest atom, of Si, moved 0.45 Å)"], "bonding": "shortest distance across 2.73 Å (Te–Si, the film's atom first); contacts within 1.17 times their covalent radii and 0.7 Å of both atoms' shortest: Te–Si 2.1 per nm² at 2.73–2.91 Å, Te–Ta 8.5 per nm² at 2.80–3.48 Å", "structure": {"cell_A": [[0.0, 6.553, 0.0], [-14.302, 0.0, 0.0], [0.0, 0.0, 38.4]], "symbols": "Si Si Si Ta Ta Si Si Si Ta Si Si Si Ta Ta Si Si Si Ta Si Si Si Ta Ta Si Si Si Ta Si Si Si Ta Ta Si Si Si Ta Si Si Si Ta Ta Si Si Si Ta Si Si Si Ta Ta Si Si Si Ta Si Si Si Ta Ta Si Si Si Ta Si Si Si Ta Ta Si Si Si Ta Si Si Si Ta Ta Si Si Si Ta Te Te W W Te Te Te Te W W Te Te Te Te W W Te Te Te Te W W Te Te Te Te W W Te Te Te Te W W Te Te Te Te W W Te Te Te Te W W Te Te", "substrate_atoms": 81, "positions_from_the_learned_potential_A": [[-6.13, 6.34, 7.16], [-8.16, 2.4, 7.15], [-4.77, 4.37, 7.58], [-8.4, 0.01, 8.31], [-5.9, 2.18, 8.31], [-7.15, 4.37, 8.93], [-8.26, 2.17, 9.74], [-6.04, 0.02, 9.74], [-9.54, 4.37, 10.35], [-8.3, 6.53, 11.01], [-6.01, 2.2, 11.01], [-7.15, 4.37, 11.62], [-5.96, 0.0, 12.39], [-8.34, 2.18, 12.39], [-9.53, 4.36, 13.13], [-5.89, 2.2, 13.78], [-8.4, 6.55, 13.77], [-7.16, 4.36, 14.43], [-5.9, 0.02, 15.02], [-8.41, 2.19, 15.09], [-4.76, 4.35, 15.73], [-8.31, 6.54, 16.42], [-6.0, 2.21, 16.45], [-7.2, 4.34, 17.33], [-8.49, 2.17, 17.78], [-5.92, 6.42, 17.53], [-9.48, 4.38, 18.56], [-1.36, 6.34, 7.16], [-3.39, 2.4, 7.15], [-0.0, 4.37, 7.58], [-3.64, 0.01, 8.31], [-1.13, 2.18, 8.31], [-2.38, 4.37, 8.93], [-3.49, 2.17, 9.74], [-1.27, 0.02, 9.74], [-4.77, 4.37, 10.35], [-3.53, 6.53, 11.01], [-1.24, 2.2, 11.01], [-2.39, 4.37, 11.62], [-1.19, 0.0, 12.39], [-3.58, 2.18, 12.39], [-4.77, 4.37, 13.13], [-1.13, 2.19, 13.79], [-3.62, 0.0, 13.78], [-2.39, 4.36, 14.43], [-1.14, 0.01, 15.08], [-3.62, 2.18, 15.1], [-14.3, 4.37, 15.71], [-3.56, 6.52, 16.45], [-1.2, 2.22, 16.48], [-2.41, 4.35, 17.46], [-3.67, 2.14, 17.78], [-1.19, 6.52, 17.72], [-4.84, 4.27, 18.51], [-10.9, 6.34, 7.16], [-12.93, 2.4, 7.15], [-9.54, 4.37, 7.58], [-13.17, 0.01, 8.31], [-10.66, 2.18, 8.31], [-11.92, 4.37, 8.93], [-13.03, 2.17, 9.74], [-10.8, 0.02, 9.74], [-0.0, 4.37, 10.35], [-13.06, 6.53, 11.01], [-10.77, 2.2, 11.01], [-11.92, 4.37, 11.62], [-10.73, 0.0, 12.39], [-13.11, 2.18, 12.39], [-0.0, 4.37, 13.13], [-10.67, 2.18, 13.78], [-13.18, 6.55, 13.78], [-11.92, 4.36, 14.41], [-10.67, 6.55, 15.07], [-13.16, 2.18, 15.09], [-9.55, 4.36, 15.75], [-13.1, 6.53, 16.43], [-10.76, 2.17, 16.45], [-11.88, 4.32, 17.36], [-13.15, 2.21, 17.78], [-10.65, 6.48, 17.69], [-14.24, 4.39, 18.39], [-1.95, 4.17, 31.25], [-0.16, 0.86, 30.66], [-0.16, 4.82, 29.32], [-1.96, 2.48, 29.14], [-1.96, 6.43, 27.83], [-0.17, 3.11, 27.21], [-0.14, 5.81, 24.43], [-1.95, 2.42, 23.71], [-1.8, 5.09, 22.46], [-14.25, 0.92, 22.29], [-0.17, 3.43, 20.98], [-1.95, 0.37, 20.53], [-5.52, 4.17, 31.25], [-3.74, 0.86, 30.66], [-3.73, 4.82, 29.32], [-5.53, 2.48, 29.14], [-5.53, 6.43, 27.83], [-3.74, 3.11, 27.21], [-3.8, 5.72, 24.23], [-5.65, 2.54, 23.78], [-5.75, 5.11, 22.35], [-3.98, 0.97, 22.26], [-3.74, 3.58, 21.06], [-5.44, 0.19, 20.16], [-9.1, 4.17, 31.25], [-7.32, 0.86, 30.66], [-7.31, 4.82, 29.32], [-9.11, 2.48, 29.14], [-9.11, 6.43, 27.83], [-7.32, 3.11, 27.21], [-7.37, 5.83, 24.33], [-9.08, 2.4, 23.5], [-8.9, 5.04, 22.27], [-7.13, 0.89, 22.14], [-7.22, 3.47, 20.6], [-9.15, 0.32, 20.32], [-12.67, 4.17, 31.25], [-10.89, 0.86, 30.66], [-10.89, 4.82, 29.32], [-12.68, 2.48, 29.14], [-12.68, 6.43, 27.83], [-10.89, 3.11, 27.21], [-10.82, 5.71, 24.15], [-12.64, 2.52, 23.82], [-12.81, 5.12, 22.4], [-11.14, 0.91, 22.15], [-10.94, 3.56, 20.9], [-12.83, 0.15, 20.14]], "relaxed_positions_A": [[-6.13, 6.34, 7.16], [-8.16, 2.4, 7.15], [-4.77, 4.37, 7.58], [-8.4, 0.01, 8.31], [-5.9, 2.18, 8.31], [-7.15, 4.37, 8.93], [-8.26, 2.17, 9.74], [-6.04, 0.02, 9.74], [-9.54, 4.37, 10.35], [-8.3, 6.53, 11.01], [-6.01, 2.2, 11.01], [-7.15, 4.37, 11.62], [-5.96, 0.0, 12.39], [-8.34, 2.18, 12.39], [-9.53, 4.36, 13.15], [-5.91, 2.19, 13.8], [-8.4, 6.55, 13.81], [-7.15, 4.36, 14.5], [-5.87, -0.01, 15.07], [-8.43, 2.2, 15.12], [-4.75, 4.35, 15.79], [-8.29, 6.54, 16.47], [-6.05, 2.19, 16.49], [-7.18, 4.36, 17.4], [-8.49, 2.24, 17.84], [-5.86, 6.42, 17.64], [-9.47, 4.43, 18.6], [-1.36, 6.34, 7.16], [-3.39, 2.4, 7.15], [-0.0, 4.37, 7.58], [-3.64, 0.01, 8.31], [-1.13, 2.18, 8.31], [-2.38, 4.37, 8.93], [-3.49, 2.17, 9.74], [-1.27, 0.02, 9.74], [-4.77, 4.37, 10.35], [-3.53, 6.53, 11.01], [-1.24, 2.2, 11.01], [-2.39, 4.37, 11.62], [-1.19, 0.0, 12.39], [-3.58, 2.18, 12.39], [-4.76, 4.37, 13.15], [-1.14, 2.18, 13.82], [-3.62, 0.0, 13.82], [-2.39, 4.36, 14.49], [-1.11, -0.01, 15.11], [-3.65, 2.2, 15.14], [-14.3, 4.36, 15.74], [-3.52, 6.54, 16.51], [-1.22, 2.2, 16.51], [-2.4, 4.36, 17.49], [-3.75, 2.18, 17.84], [-1.06, 6.49, 17.78], [-4.83, 4.31, 18.6], [-10.9, 6.34, 7.16], [-12.93, 2.4, 7.15], [-9.54, 4.37, 7.58], [-13.17, 0.01, 8.31], [-10.66, 2.18, 8.31], [-11.92, 4.37, 8.93], [-13.03, 2.17, 9.74], [-10.8, 0.02, 9.74], [-0.0, 4.37, 10.35], [-13.06, 6.53, 11.01], [-10.77, 2.2, 11.01], [-11.92, 4.37, 11.62], [-10.73, 0.0, 12.39], [-13.11, 2.18, 12.39], [-0.0, 4.37, 13.14], [-10.68, 2.18, 13.82], [-13.16, 6.56, 13.81], [-11.91, 4.37, 14.47], [-10.65, 6.52, 15.12], [-13.18, 2.2, 15.12], [-9.55, 4.37, 15.8], [-13.07, 6.53, 16.46], [-10.77, 2.16, 16.52], [-11.87, 4.35, 17.4], [-13.2, 2.19, 17.87], [-10.66, 6.49, 17.83], [-14.25, 4.34, 18.46], [-1.76, 4.04, 31.42], [0.03, 0.73, 30.83], [0.03, 4.68, 29.49], [-1.77, 2.34, 29.31], [-1.77, 6.29, 28.0], [0.02, 2.98, 27.38], [0.05, 5.75, 24.52], [-1.77, 2.43, 23.83], [-1.75, 5.15, 22.6], [-14.1, 0.88, 22.4], [0.03, 3.49, 21.13], [-1.72, 0.34, 20.59], [-5.33, 4.04, 31.42], [-3.55, 0.73, 30.83], [-3.54, 4.68, 29.49], [-5.34, 2.34, 29.31], [-5.34, 6.29, 28.0], [-3.55, 2.98, 27.38], [-3.6, 5.78, 24.46], [-5.4, 2.59, 23.83], [-5.32, 5.2, 22.44], [-3.72, 0.95, 22.38], [-3.53, 3.54, 21.04], [-5.24, 0.29, 20.26], [-8.91, 4.04, 31.42], [-7.12, 0.73, 30.83], [-7.12, 4.68, 29.49], [-8.92, 2.34, 29.31], [-8.92, 6.29, 28.0], [-7.13, 2.98, 27.38], [-7.16, 5.79, 24.32], [-8.88, 2.46, 23.64], [-9.0, 5.14, 22.41], [-6.92, 0.93, 22.23], [-7.02, 3.53, 20.66], [-8.92, 0.36, 20.41], [-12.48, 4.04, 31.42], [-10.7, 0.73, 30.83], [-10.69, 4.68, 29.49], [-12.49, 2.34, 29.31], [-12.49, 6.29, 28.0], [-10.7, 2.98, 27.38], [-10.67, 5.78, 24.43], [-12.44, 2.51, 23.93], [-12.47, 5.14, 22.53], [-10.85, 0.87, 22.29], [-10.75, 3.49, 20.97], [-12.54, 0.19, 20.31]], "largest_force_eV_per_A": 0.063}, "notes_on_the_results": {"warnings": ["WTe₂ has few states at its Fermi level, which its faces, strain or doping can therefore move, and it's calculated without spin–orbit coupling."]}, "run_times": ["structure search with the learned potential PET-MAD and D3 (129 atoms): 354 s on 16 vCPUs (AMD EPYC).", "r²SCAN+rVV10 relaxation of a slab in our DFT code, 6 runs (48 to 129 atoms): 142 to 1,391 s each on 16 vCPUs (Intel Xeon).", "r²SCAN+rVV10 single point of a slab in our DFT code, 2 runs (129 atoms): 417 to 420 s each on 60 vCPUs (Intel Xeon).", "r²SCAN+rVV10 single point of a slab in our DFT code, 3 runs (48 to 81 atoms): 167 to 246 s each on 16 vCPUs (Intel Xeon)."]}